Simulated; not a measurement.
{"formula": "BiAm3O3", "space_group": "C2/m", "property": "magnetic ground state among collinear orders", "method": {"name": "r²SCAN", "program": "dft", "known_error": "On compounds of Ce, Yb and the actinides in our tests, it told rightly whether a magnet has a net moment or is an antiferromagnet in 29 of 41, and gave moments to 30 of 43 that have no magnetic order."}, "notes": ["The moments are spins alone, and a site's is that within a sphere whose radius is about 0.4 of its atom's shortest bond.", "A label such as Am1 counts that element's sites, in the structure's order.", "The values with spin–orbit coupling rest on a further run, with no atom moved and the spins started along c. All the others leave it out.", "The polarisation is averaged over about 0.1 eV.", "Nearly all the compounds of Am from which the hull is built are copies of like elements' compounds, so a missing competing phase is likelier than usual.", "A partly filled 5f shell has several states in r²SCAN, and a calculation can end in one that is up to 0.1 eV per atom above the lowest, with another gap and another ranking of the magnetic orders. In our tests, r²SCAN's volumes for metals with moments on americium ran from 4 to 15% too large. In our tests against measurement, r²SCAN bound trivalent americium too weakly, by about 0.8 eV for each Am atom, and tetravalent by 0.4. So it can make americium divalent where it really isn't.", "The moments on americium are the spins alone, without the orbital moment. In trivalent americium, the usual kind, the orbital moment cancels the spin, so americium may really have no moment.", "The fillings of the 5f orbitals in these states weren't compared, so some of the difference between them may not be a coupling of the spins.", "DFT can miss strong correlation in the 5f bands of americium, so the real states at the Fermi level may be quite different.", "Without a U, r²SCAN can turn an insulating oxide or halide with moments into a metal.", "r²SCAN can give a metal moments that are too large, or that the real one lacks, and can choose the wrong order."], "caution": "Some of these results are doubtful; see the notes after them.", "structure": {"cell": {"a": 13.91, "b": 3.895, "c": 12.279, "beta": 119.42}, "sites": [["Bi", "4i", 0.1159, 0, 0.1735], ["Am", "4i", 0.1538, 0, 0.7026], ["Am", "4i", 0.3784, 0, 0.0645], ["Am", "4i", 0.3716, 0, 0.5965], ["O", "4i", 0.1708, 0, 0.5213], ["O", "4i", 0.1937, 0, 0.9047], ["O", "4i", 0.4383, 0, 0.3016]], "relaxed_in": "r²SCAN", "starting_structure": "a guess, made by putting other elements into another crystal's structure, with its cell estimated from like compounds, by learned potentials and a fit to DFT's volumes"}, "values": {"magnetic_order": "ferromagnetic", "kind_of_order_is_decided_in_this_method": true, "net_moment_μB_per_formula_unit": 18.47, "magnetisation_T": 1.49, "site_moments_μB": {"Bi": -0.24, "Am1": 5.44, "Am2": 5.58, "Am3": 5.56, "O1": -0.12, "O2": -0.12, "O3": -0.11}, "spin_polarisation_at_fermi_level_percent": 92, "with_spin_orbit": {"sizes_of_spin_moments_μB": {"Bi": 0.18, "Am": {"from": 5.26, "to": 5.38}}, "net_spin_moment_μB_per_formula_unit": 18.08}, "without_it_on_the_same_k_points": {"sizes_of_spin_moments_μB": {"Bi": 0.2, "Am": {"from": 5.45, "to": 5.59}}, "net_spin_moment_μB_per_formula_unit": 18.57}, "list_of_orders": [{"order": "parallel spins", "energy_meV_per_magnetic_atom": 0}, {"order": "spins opposed in all of the Am3–Am3 pairs at 3.60 Å, none of the Am1–Am2 pairs at 3.66 Å, none of the Am2–Am2 pairs at 3.67 Å, none of the Am1–Am3 pairs at 3.83 Å and none of the Am2–Am3 pairs at 3.89 Å", "energy_meV_per_magnetic_atom": 25}, {"order": "spins opposed in none of the Am3–Am3 pairs at 3.60 Å, none of the Am1–Am2 pairs at 3.66 Å, all of the Am2–Am2 pairs at 3.67 Å, none of the Am1–Am3 pairs at 3.83 Å and none of the Am2–Am3 pairs at 3.89 Å", "energy_meV_per_magnetic_atom": 38}]}, "ground_state": {"method": "r²SCAN", "program": "dft", "energy_above_hull_meV_per_atom": 0}, "notes_on_the_results": {"notes": ["By their coarse meshes of k-points, the list's energies can be several meV off.", "This is the lowest state found from 35 collinear starts. The list's distances and energies, per Am, are from rougher runs with fewer k-points, on the structure relaxed from parallel spins. With the two compared states relaxed and with the full k-points, the best other state lies 24 meV per Am higher. The list leaves out further states, from +46 up.", "Spin–orbit coupling takes the ground state's density of states at the Fermi level from 0.62 to 0.76 per eV per atom."]}}